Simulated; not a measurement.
{"formula": "Ir3Sn2Ge2", "space_group": "C2/m", "property": "electric field gradients and quadrupole couplings", "method": {"name": "r²SCAN", "program": "dft", "known_error": "These runs use's own PAW data, which differ from the ground state's."}, "notes": ["The gradients are for atoms at rest. Vzz is the tensor's principal value of largest size. A coupling is the size of eQVzz/h, for the isotope's tabulated quadrupole moment Q (Stone, IAEA, INDC(NDS)-0833, 2021). A site's number counts its element's sites in the structure's order.", "Spin–orbit coupling is left out, which can move the gradients at and beside Ir and Sn. In our tests it moved some heavy elements' by next to nothing, and Bi's in Bi₂Se₃ by over half."], "caution": "Some of these results are doubtful; see the notes after them.", "values": {"sites": {"Ir1": {"Vzz_1e21_V_per_m2": 14.9, "asymmetry": 0.62, "Vzz_axis": "along b", "isotope": "191Ir", "quadrupole_coupling_size_MHz": 293, "highest_NQR_line_MHz": 156}, "Ir2": {"Vzz_1e21_V_per_m2": 12.2, "asymmetry": 0.5, "Vzz_axis": "along b", "isotope": "191Ir", "quadrupole_coupling_size_MHz": 241, "highest_NQR_line_MHz": 125}, "Sn": {"Vzz_1e21_V_per_m2": 16.8, "asymmetry": 0.68}, "Ge": {"Vzz_1e21_V_per_m2": 4.44, "asymmetry": 0.14, "isotope": "73Ge", "quadrupole_coupling_size_MHz": 21.1, "highest_NQR_line_MHz": 3.5}}}, "structure": {"cell": {"a": 12.589, "b": 3.782, "c": 6.224, "beta": 118.94}, "sites": [["Ir", "2a", 0, 0, 0], ["Ir", "4i", 0.2622, 0, 0.1938], ["Sn", "4i", 0.3606, 0, 0.6842], ["Ge", "4i", 0.1014, 0, 0.7415]], "relaxed_in": "r²SCAN", "starting_structure": "a calculated one from the Alexandria database"}, "ground_state": {"method": "r²SCAN", "program": "dft", "energy_above_hull_meV_per_atom": 110, "magnetic_order": "none"}, "notes_on_the_results": {"notes": ["By Löwdin's projections in the DFT code, Ir1's d orbitals hold 8.19 electrons, and dxy + dx²−y² − (dxz + dyz)/2 − dz² is −0.15, with z along the axis of Vzz; Ir2's d orbitals hold 8.13 electrons, and dxy + dx²−y² − (dxz + dyz)/2 − dz² is −0.01, with z along the axis of Vzz. These counts move charge from anions to cations, so they compare only between sites with like neighbours, and to about 0.03 electron. A positive imbalance makes Vzz more positive, but uneven p orbitals, which aren't counted, often outweigh it.", "The gradient at Ir1 and Ir2 is less sure than the known error says.", "At Sn and Ge, a coarser mesh of k-points may change the gradient by up to a quarter, or by 0.04 × 10²¹ V/m² where it is small."]}, "run_times": {"this_property": ["r²SCAN single point with electric field gradients (7 atoms, 3,072 k-points): 30 s on 16 vCPUs (Intel Xeon).", "r²SCAN single point with electric field gradients on a coarser k-mesh as a check (7 atoms, 1,536 k-points): 2.7 min on 4 vCPUs (Intel Xeon).", "r²SCAN single point (7 atoms, 784 k-points): 8 s on 16 vCPUs (AMD EPYC).", "Together these used 21 vCPU-minutes."]}}